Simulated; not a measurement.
{"formula": "ZnS", "space_group": "F-43m", "property": "a dopant's or impurity's charge states, levels and formation energy", "of": {"defect": "interstitial K"}, "series": ["Guests between the atoms in ZnS (F-43m)", "K between the atoms in different crystals"], "results": {"r²SCAN": {"method": {"name": "r²SCAN supercell at one k-point, searched from several starting structures in PBEsol, with more supplied afterwards, corrected for its size, and set against HSE06's band edges, with the energies of the states that are stable or nearly so from a larger supercell of 128 atoms", "program": "VASP 6.6.1 for the supercells and the alignment of the band edges, and our DFT code for the host's permittivities, gap in HSE06 and competing phases, with our own scripts for the search, the relaxations and the size correction", "known_error": "As it's run here, against 10 measured levels of interstitials (all in Si or Ge), this method was 0.08 eV off on average, or 7% of the gap (18% at worst), where guessing mid-gap is 27% off. Any that it didn't find in the gap (2) count as at its edge. That passed our mark. The tests of the method as it's run here weren't blind: the calculation, and our rules for which values count, were refined after results on those cases had been seen, though nothing was fitted to them. Formation energies were checked only for 8 interstitial 3d metals in Si, and were 0.43 eV (16%) from measured ones on average, and mostly too low.", "formation_energies": "They are VASP's, all shifted by under 0.01 eV, which is our DFT code's difference from it on single points at a charge of +1, each with its own elements. That is because VASP's PAW files here are lighter."}, "values": {"host_band_gap_in_HSE06_eV": 3.38, "stable_charges": [3, 1, 0], "further_charges_may_be_stable": true, "transition_levels": [{"charges": "+3/+1", "above_valence_band_eV": 0.18, "below_conduction_band_eV": 3.19}, {"charges": "+1/0", "above_valence_band_eV": null, "below_conduction_band_eV": null}], "formation_energy_with_fermi_level_at_valence_band_top_eV": {"+3": 1.42, "+2": 1.89, "+1": 1.79, "0": null}, "formation_energy_with_fermi_level_in_mid_gap_eV": 3.48, "growth_for_these_energies": {"favours_the_defect": "most", "chemical_potentials_from_elements_at_0_K_eV": {"K": -1.24}, "in_equilibrium_with": ["solid KZn₁₃ from the Materials Project", "solid K₂Zn₃S₄ from the Materials Project"]}, "unpaired_electrons": {"+3": 0, "+1": 0, "0": 1}}, "bader_charges": {"method": "Bader's partition of r²SCAN's density in our DFT code, on VASP's structures and spins, in units of e. They are usually much smaller than formal charges.", "by_the_cell's_charge": {"+3": {"guest": 0.8, "nearest_neighbours": [{"element": "Zn", "count": 3, "mean_charge": 0.94, "in_the_perfect_crystal": 0.97}, {"element": "S", "count": 6, "mean_charge": -0.88, "in_the_perfect_crystal": -0.97}]}, "+1": {"guest": 0.66, "nearest_neighbours": [{"element": "Zn", "count": 4, "mean_charge": 0.94, "in_the_perfect_crystal": 0.97}, {"element": "S", "count": 6, "in_the_perfect_crystal": -0.97}]}}}, "second_code": {"method": "Our DFT code repeated the stable states in r²SCAN as single points on VASP's structures and spins, with its own PAW files and its own energies of the elements. It then searched each for a lower electronic state, with the spin free and the atoms held. The structures, the band edges, any change in a larger supercell and any hydrogen-like estimate are taken from the first calculation, so those aren't checked. For a localised carrier only the closed shell at its structure was repeated, since its energy is taken from that.", "levels_above_valence_band": {"(+3/+1)": {"VASP_eV": 0.18, "dft_eV": 0.19, "difference_as_percent_of_the_gap": 0.1}}, "formation_energy_from_the_elements_in_mid_gap": {"VASP_eV": 2.25, "dft_eV": 2.24, "difference_as_percent": -0.1}, "search_by_charge": {"+3": "It found no state more than 0.05 eV lower.", "+1": "It found no state more than 0.05 eV lower."}}}, "HSE06": {"method": {"name": "HSE06 supercell at one k-point, with the atoms relaxed from where r²SCAN left them after a search in PBEsol, and from the structures that were supplied afterwards, and corrected for its size, with r²SCAN's changes of energy in a larger supercell of 128 atoms", "program": "Our DFT code, after the semilocal runs in VASP 6.6.1, with our own scripts for the search, the relaxations and the size correction", "known_error": "As it's run here, against 9 measured levels of interstitials (all in Si or Ge), this method was 0.13 eV off on average, or 12% of the gap (28% at worst), where guessing mid-gap is 26% off. Any that it didn't find in the gap (2) count as at its edge. That missed our pass mark, since it lacked over a fifth of the levels. It gave no value for 1 more. The tests of the method as it's run here weren't blind: the calculation, and our rules for which values count, were refined after results on those cases had been seen, though nothing was fitted to them."}, "values": {"host_band_gap_eV": 3.38, "stable_charges": [3, 1, 0], "further_charges_may_be_stable": true, "transition_levels": [{"charges": "+3/+1", "above_valence_band_eV": 0.17, "below_conduction_band_eV": 3.21}, {"charges": "+1/0", "above_valence_band_eV": 3.04, "below_conduction_band_eV": 0.34}]}}, "DD-RSH-CAM": {"method": {"name": "DD-RSH-CAM supercell at one k-point, with the atoms relaxed from where r²SCAN left them after a search in PBEsol, and from the structures that were supplied afterwards, and corrected for its size, with r²SCAN's changes of energy in a larger supercell of 128 atoms", "program": "Our DFT code, after the semilocal runs in VASP 6.6.1, with our own scripts for the search, the relaxations and the size correction", "known_error": "As it's run here, against 9 measured levels of interstitials (all in Si or Ge), this method was 0.23 eV off on average, or 20% of the gap (54% at worst), and mostly too high, where guessing mid-gap is 26% off. Any that it didn't find in the gap (2) count as at its edge. That missed our pass mark, since it lacked over a fifth of the levels. It gave no value for 1 more. The tests of the method as it's run here weren't blind: the calculation, and our rules for which values count, were refined after results on those cases had been seen, though nothing was fitted to them."}, "values": {"host_band_gap_eV": 4.09, "stable_charges": [3, 1, 0], "further_charges_may_be_stable": true, "transition_levels": [{"charges": "+3/+1", "above_valence_band_eV": 0.51, "below_conduction_band_eV": 3.58}, {"charges": "+1/0", "above_valence_band_eV": 3.63, "below_conduction_band_eV": 0.47}]}}}, "formation_energy_from_the_elements_in_mid_gap": {"about": "The guest comes from its element at 0 K, and any atom that it replaces returns to its own, so no compound limits their chemical potentials. The Fermi level is in the middle of HSE06's gap, and each method has its own lowest charge there. The elements have r²SCAN's structures and magnetic orders in each method, but for weak moments and moves worth under 0.05 eV, and any change that r²SCAN found in a larger supercell is added in each. Unless it's noted otherwise, the r²SCAN and rev-vdW-DF2 values are VASP's, shifted by our DFT code's difference from it on single points in r²SCAN. The HSE06 value comes from the same code and supercells as its levels, with no dispersion forces. The rev-vdW-DF2 value comes from single points in VASP on r²SCAN's structures and spins, at each charge within 0.5 eV of the lowest in r²SCAN. HSE06's and rev-vdW-DF2's formation energies haven't been checked against measurements.", "r²SCAN": {"program": "VASP, shifted towards our DFT code", "charge": 1, "energy_eV": 2.24}, "HSE06": {"program": "our DFT code", "charge": 1, "energy_eV": 2.54, "by_charge_with_fermi_level_at_valence_band_top_eV": {"+3": 0.51, "+1": 0.85, "0": 3.89}}, "rev-vdW-DF2": {"program": "VASP, shifted towards our DFT code", "charge": 1, "energy_eV": 2.15}, "agreement": {"on_the_sign": "they agree", "spread_eV": 0.39, "spread_as_percent_of_the_mean_size": 17}}, "explaining_quantities": {"about": "These are for the first supercell, and the charges that came out stable, except those whose energy is only an estimate. Each functional relaxes from the last one's structure, and stops once it's predicted to gain under 8 meV more (16 in r²SCAN, after its first step), so distances may be a few hundredths of an Å off its own minimum, or still the last one's. One k-point can split bonds that should be equal, by as much as 6% for a soft centre in a narrow gap, and so a splitting of that size doesn't show a real distortion. A guest's move off its site may be false too. Orbitals are Kohn–Sham ones at the supercell's one k-point, which misses the band edges, and count from that functional's own valence-band top with no correction for the cell's charge, so they aren't transition levels. The nearest atoms needn't all be bonded.", "host_band_edges_on_r²SCAN's_structure_with_the_mean_potentials_aligned": {"r²SCAN": {"valence_band_top_eV": 0.0, "conduction_band_bottom_eV": 2.7}, "HSE06": {"valence_band_top_eV": -0.45, "conduction_band_bottom_eV": 2.92}}, "host_static_permittivity_in_r²SCAN_principal_values": [8.5, 8.5, 8.5], "r²SCAN": {"moments_and_shares": "within VASP's atomic spheres", "by_charge": {"+3": {"nearest_atoms_Å": {"S": [2.77, 3.0, 3.11, 3.12, 3.34, 3.36], "Zn": [2.78, 3.13, 3.13]}, "largest_move_of_a_host_atom_Å": 1.58, "the_cell's_moment_μB": 0, "highest_filled_orbital": {"eV": -0.24, "percent_on_the_guest": 0}, "lowest_empty_orbital": {"eV": 2.5, "percent_on_the_guest": 8}}, "+1": {"no_atom_moved_in_this_functional": true, "nearest_atoms_Å": {"Zn": [2.62, 2.63, 2.63, 2.63], "S": [2.76, 2.77, 2.77, 2.77, 2.77, 2.77]}, "largest_move_of_a_host_atom_Å": 0.3, "the_cell's_moment_μB": 0, "highest_filled_orbital": {"eV": -0.11, "percent_on_the_guest": 0}, "lowest_empty_orbital": {"eV": 3.48, "percent_on_the_guest": 1}}, "0": {"is_settled": false, "nearest_atoms_Å": {"S": [2.65, 2.76, 2.77, 2.97, 2.98, 3.17], "Zn": [2.76, 2.8, 2.87, 2.88]}, "largest_move_of_a_host_atom_Å": 1.55, "percent_of_the_trapped_carrier_on_the_guest": 0}}}, "HSE06": {"moments_and_shares": "Hirshfeld's and Voronoi's, in our DFT code", "by_charge": {"+3": {"nearest_atoms_Å": {"S": [2.76, 3.0, 3.1, 3.1, 3.33, 3.35], "Zn": [2.78, 3.12, 3.13]}, "largest_move_of_a_host_atom_Å": 1.57, "the_cell's_moment_μB": 0, "highest_filled_orbital": {"eV": -0.29, "percent_on_the_guest": 0}, "lowest_empty_orbital": {"eV": 3.34, "percent_on_the_guest": 6}}, "+1": {"no_atom_moved_in_this_functional": true, "nearest_atoms_Å": {"Zn": [2.62, 2.63, 2.63, 2.63], "S": [2.76, 2.77, 2.77, 2.77, 2.77, 2.77]}, "largest_move_of_a_host_atom_Å": 0.3, "the_cell's_moment_μB": 0, "highest_filled_orbital": {"eV": -0.14, "percent_on_the_guest": 0}, "lowest_empty_orbital": {"eV": 4.22, "percent_on_the_guest": 1}}, "0": {"nearest_atoms_Å": {"S": [2.65, 2.75, 2.76, 2.96, 2.97, 3.19], "Zn": [2.76, 2.8, 2.87, 2.88]}, "largest_move_of_a_host_atom_Å": 1.54, "the_cell's_moment_μB": 1, "moment_on_the_guest_μB": 0.0, "highest_filled_orbital": {"eV": 2.5, "percent_on_the_guest": 0}, "lowest_empty_orbital": {"eV": 3.67, "percent_on_the_guest": 0}}}}, "DD-RSH-CAM": {"moments_and_shares": "Hirshfeld's and Voronoi's, in our DFT code", "by_charge": {"+3": {"nearest_atoms_Å": {"S": [2.75, 3.01, 3.08, 3.09, 3.28, 3.3], "Zn": [2.77, 3.12, 3.13]}, "largest_move_of_a_host_atom_Å": 1.53, "the_cell's_moment_μB": 0, "highest_filled_orbital": {"eV": -0.3, "percent_on_the_guest": 0}, "lowest_empty_orbital": {"eV": 4.01, "percent_on_the_guest": 6}}, "+1": {"nearest_atoms_Å": {"Zn": [2.62, 2.62, 2.62, 2.63], "S": [2.74, 2.74, 2.75, 2.75, 2.75, 2.75]}, "largest_move_of_a_host_atom_Å": 0.29, "the_cell's_moment_μB": 0, "highest_filled_orbital": {"eV": -0.16, "percent_on_the_guest": 0}, "lowest_empty_orbital": {"eV": 4.98, "percent_on_the_guest": 0}}, "0": {"nearest_atoms_Å": {"S": [2.65, 2.76, 2.76, 2.94, 2.95, 3.16], "Zn": [2.76, 2.79, 2.86, 2.87]}, "largest_move_of_a_host_atom_Å": 1.52, "the_cell's_moment_μB": 1, "moment_on_the_guest_μB": 0.0, "highest_filled_orbital": {"eV": 2.8, "percent_on_the_guest": 0}, "lowest_empty_orbital": {"eV": 4.46, "percent_on_the_guest": 0}}}}}, "structure": {"host": {"relaxed_in": "r²SCAN", "relaxed_by": "our DFT code", "cell": {"a": 5.39}, "sites": [["Zn", "4a", 0, 0, 0], ["S", "4c", 0.25, 0.25, 0.25]], "starting_structure": "a measured one from the Crystallography Open Database"}, "defect_in_r²SCAN": {"supercell_vectors_Å": [[-8.085, 0.0, 8.085], [0.0, 8.085, 8.085], [-8.085, 8.085, 0.0]], "the_16_nearest_atoms_from_the_guest_by_charge_Å": {"+3": [["S", 1.97, -0.1, -1.94], ["Zn", -1.29, 2.09, 1.31], ["S", -2.11, 0.1, 2.13], ["S", -1.72, -2.45, -0.85], ["S", 0.88, -2.44, 1.73], ["Zn", -0.59, -1.52, -2.67], ["Zn", 2.68, -1.5, 0.58], ["S", -1.8, 2.69, -0.82], ["S", 0.85, 2.69, 1.82], ["Zn", -3.26, -1.23, 0.51], ["Zn", -0.48, -1.23, 3.27], ["Zn", 2.18, 2.15, -2.16], ["Zn", -0.44, -3.93, 0.46], ["S", -1.79, 0.14, -3.59], ["S", 3.61, 0.14, 1.81], ["Zn", -3.21, 1.39, -2.17]], "+1": [["Zn", 1.54, -1.47, -1.53], ["Zn", -1.51, -1.51, 1.52], ["Zn", 1.48, 1.56, 1.52], ["Zn", -1.53, 1.52, -1.5], ["S", 0.0, -2.76, 0.0], ["S", 2.77, 0.01, 0.0], ["S", 0.0, 0.0, -2.77], ["S", -2.77, -0.01, 0.01], ["S", -0.01, 0.0, 2.77], ["S", -0.01, 2.77, 0.0], ["Zn", -1.36, -4.05, -1.36], ["Zn", 1.36, -4.05, 1.36], ["Zn", 4.05, -1.36, 1.36], ["Zn", -1.36, -1.36, -4.06], ["Zn", 1.36, -1.36, 4.06], ["Zn", -4.06, -1.36, -1.36]], "0, not settled": [["S", -2.54, 0.54, -0.52], ["Zn", -1.07, 1.82, -1.78], ["S", 0.67, 0.37, 2.65], ["S", 0.69, -2.66, -0.35], ["Zn", 0.07, -1.97, 2.0], ["Zn", 1.96, -1.19, -1.72], ["Zn", 1.96, 1.74, 1.2], ["S", 0.47, 0.26, -2.92], ["S", 0.46, 2.93, -0.25], ["S", 3.16, 0.24, -0.23], ["S", -2.2, -2.35, 2.37], ["Zn", -3.6, -1.09, -1.64], ["Zn", -3.6, 1.66, 1.11], ["Zn", -0.84, -3.83, -1.6], ["Zn", -0.85, 1.61, 3.84], ["S", -2.18, -2.45, -2.91]]}}}, "notes": {"on all the methods": ["Charges from +3 to −1 were calculated, in a supercell of 54 atoms whose images lie 11.4 Å apart. There, at one mean-value k-point, away from Γ, VASP relaxed 33 defect structures with PBEsol, and then, with r²SCAN, the best at each charge that the defect held. A relaxation stops, often at its first step in the second functional, once it is predicted to gain under 4 meV more in the first or 8 meV in the second (16 after its first step), and that gain is counted. One that runs out of steps may have up to 50 meV left. The size correction (after Kumagai and Oba) uses a static permittivity of 8.5. Of the structures in PBEsol, 24 began from random places, at a charge of +1. An earlier best structure at each such charge was also relaxed further in PBEsol, towards a tolerance of 0.2 meV. Where PBEsol left other forms near the best there, the lowest few were relaxed in r²SCAN too. That stage found no clearly lower state that is counted. After all that, two more structures were supplied, since other runs of ours suggested a lower state or a further stable charge. At +3 and +2 there were two that we had reached by relaxations, at this charge or others, from a starting structure with the guest in a host atom's place and that atom beside it. Each was relaxed in r²SCAN in the first supercell and, if it was sound there, in the larger one, which decides. At +3 and +2 it gave the only state that the defect holds by itself in r²SCAN. This study's search in PBEsol hadn't reached +3 and +2. Each form that we had reached so was also tried in PBEsol at any nearby charge where it seemed promising, and only the best were supplied.", "But for what was supplied, only its likeliest places and some random ones were calculated, so a lower one may have been missed.", "A guest that takes a host atom's site, and leaves that atom between the others, can count as this defect too, but the search often misses such forms. The values aren't compared with those of the two as separate defects, which may cost less.", "Only the nearest neighbours are listed, so longer bonds may be left out.", "Every value leaves out spin–orbit coupling, which in r²SCAN narrows the host's gap by 0.02 eV (1%).", "The host was relaxed with its symmetry kept. On a coarser k-mesh that both codes took, VASP's gap with the supercell's PAW files differs from our DFT code's in HSE06 by −0.023 eV (−0.7%), and in DD-RSH-CAM by −0.018 eV (−0.4%).", "DD-RSH-CAM's share of exact exchange comes from the electronic permittivity in r²SCAN, and wasn't made self-consistent. Fitted to the screening in the random-phase approximation on r²SCAN's bands, its inverse range is 1.30 Å⁻¹.", "The search can still miss a lower structure. In 91 settled defects of a random sample, twelve further random starting structures at each charge that they held lowered the least energy at some Fermi level by over 0.1 eV in 11, in r²SCAN's first supercell. The median of those falls was 0.4 eV (17% of the gap), and the largest 1.9 eV. Counting unstable charges too, 27 of 424 states fell by over 0.1 eV. This record's search had one more round than was tested there, and how often that still misses a structure wasn't measured.", "To scale any error here, 0.1 eV is 3% of this crystal's gap in HSE06. The tests and other runs of ours that the methods' notes cite mostly used earlier builds of the programs."], "on r²SCAN": ["Aligned by the mean electrostatic potential, HSE06's valence-band top lies 0.45 eV below r²SCAN's, and its conduction-band bottom 0.22 eV above r²SCAN's, whose gap is 2.70 eV with the supercell's settings. Unless it is said below, a deep level stays put while those edges move, so its depth changes by that edge's shift.", "With r²SCAN, VASP also relaxed the states that are stable or nearly so in a larger supercell, of 128 atoms whose images lie 15.2 Å apart, and corrected them likewise. That changed their energies by −0.11 eV at +3, −0.08 eV at +2, −0.12 eV at +1 and −0.21 eV at 0 with the electron trapped. The results include those changes, while the structures and the relaxation that follows a capture are the first cell's. Any other charge takes the change of the nearest one that was repeated without a trapped carrier. Counting from the valence-band top, the first cell alone gave (+3/+1) at 0.19 eV; (+1/0) at 2.82 eV. Not all of that is settled. A still larger cell might move the formation energy by up to as much again, either way.", "The level (+3/+1) takes more than one electron at once (negative U), and there the charge +2 lies 0.28 eV higher. It isn't known whether the defect can turn negative.", "At a charge of +1, it has 4 Zn at 2.63 Å and 6 S at 2.77 Å. At a charge of +3, it has 6 S at 2.77 to 3.36 Å and 3 Zn at 2.78 to 3.13 Å, and one S atom has moved 1.6 Å away from it, and two S have formed a bond of 2.09 Å. At a charge of 0 the defect has the localised electron. 37% of its orbital is on one Zn, with 23% in all on three S nearby. The Zn's 4 bonds to S, of 2.20 to 2.49 Å, lengthen by between 0.03 and 1.93 Å, and its bond to K, of 2.63 Å, lengthens by 0.18 Å. The Zn moves 1.57 Å relative to those neighbours.", "From its element at 0 K, whatever else that would form, it costs 1.24 eV less.", "The following capture's numbers are only for information, and aren't settled, since the energy of one of its two charges isn't. At a charge of 0 the defect can capture a hole from the valence-band top, which frees 2.72 eV. The atoms then move, by 13.4 amu^½ Å in mass-weighted distance, and give 0.87 eV to phonons, so the emission peaks at 1.86 eV. Of that relaxation, 0.14 eV is the correction for the cell's size, mostly for the ions' polarisation beyond it. The motion and its forces are only those within the cell. By the forces that set off that motion, the phonons' mean energy is 23 meV, and so the Huang–Rhys factor is 37. That makes the band 0.33 eV wide at half its height in the cold, and 0.51 eV at 300 K. The two states' parabolas cross 0.99 eV up, which is the classical barrier to capture without light. Any error in HSE06's gap passes into these energies.", "That near the valence-band top, and at so high a charge, (+3/+1) may not lie in the gap at all, given the error of the correction for the cell's size. The study stops at a charge of +3, though the defect may have more electrons to lose. So a level may be missing, and the formation energy too high where the Fermi level is low.", "At a charge of 0 the electron is loosely trapped. In our tests such ones came out up to 1.1 eV deeper than in HSE06, so that charge's energy and levels aren't settled.", "These numbers aren't settled, and are only for information. With the Fermi level at the valence-band top, the formation energy came out at 4.51 eV at a charge of 0. A localised carrier's energy is from an orbital of the distorted cell without it, and moves with its band edge from r²SCAN to HSE06. Counted from the valence-band top, the runs put the level (+1/0) at 2.72 eV.", "The size correction reaches 2.4 eV in the first supercell, so the energy at a charge of +3 is less sure. The level (+3/+1) lies inside r²SCAN's own valence band, and would leave the gap if it moved with that edge to HSE06's. HSE06 often makes so wide a gap too narrow, by a few tenths of an eV or, in the widest, by over 2 eV, so levels may lie further from one edge or both than is given, and one just inside the true gap may be missed. The edges' error also passes into the formation energies of charged states, and of those with a shallow or localised carrier.", "The chemical potentials rest on energies at 0 K in r²SCAN, by our DFT code, of the elements, the host and any competing phases, each relaxed within its symmetry and searched for lower magnetic states in small cells. Those phases were picked from lists of known and predicted crystals by earlier calculations and learned potentials' estimates, so one may have been missed. Unmeasured cells that seem to be only the host with a little of the guest weren't counted.", "The potentials depend on a compound of which our lists have no measured structure. If it isn't really so stable, the defect would usually cost less."], "on HSE06": ["Our DFT code then relaxed the perfect cell and four of the defect's structures in HSE06, on the same lattice. The perfect cell's atoms hardly moved. The valence-band top is the perfect cell's highest level, moved by HSE06's step from its k-point to the true top, and the gap of 3.4 eV is HSE06's by our DFT code.", "At each structure's end our DFT code searched for a lower electronic state, with the net spin free. The atoms were held in that search, so it can miss a state that is lower only once they have moved. For the states that count it found none more than 0.03 eV lower.", "Last, this hybrid relaxed the defect straight from each supplied structure. At +3 and +2 that gave the state that counts, whose gain on relaxing is from there.", "With r²SCAN, VASP also relaxed the states that are stable or nearly so in a larger supercell, of 128 atoms whose images lie 15.2 Å apart, and corrected them likewise. That changed their energies by −0.11 eV at +3, −0.08 eV at +2, −0.12 eV at +1 and −0.21 eV at 0. HSE06 wasn't run in that cell, and its energies at those charges are given the same changes. Any other charge takes the change of the nearest one that was repeated without a trapped carrier. Where its own electron is spread and not trapped, that state takes the change of the one without it.", "As the Fermi level rises through the gap, the defect's charge goes from +3 to +1, then 0. (+3/+1) lies 0.17 eV above the valence-band top and 3.21 eV below the conduction-band bottom. It takes more than one electron at once (negative U), and there the charge +2 lies 0.35 eV higher. (+1/0) lies 3.04 eV above the valence-band top and 0.34 eV below the conduction-band bottom. No negative state was found to be stable in the gap (but no starting structure in the search itself put a second electron into the first one's distortion).", "Counting from the valence-band top, the study from r²SCAN's energies, in the same gap, has (+3/+1) at 0.18 eV; (+1/0) at 2.72 eV. That study's energy at a charge of 0 isn't plain r²SCAN's, whose self-interaction tends to spread a carrier. The trapped electron's energy is taken from its orbital, as calculated in the same structure without that carrier. Not all of that study's levels are settled.", "At a charge of +1, it has 4 Zn at 2.63 Å and 6 S at 2.77 Å. At a charge of 0, with one unpaired electron and 33% of the atoms' spin on one Zn, it has 6 S at 2.65 to 3.19 Å and 4 Zn at 2.76 to 2.88 Å, and one Zn atom has moved 1.5 Å away from it. At a charge of +3, it has 6 S at 2.76 to 3.35 Å and 3 Zn at 2.78 to 3.13 Å, and one S atom has moved 1.6 Å away from it, and two S have formed a bond of 2.08 Å.", "The defect's own relaxation in HSE06 gained 0.01 eV at +3, 0.01 eV at +2, 0.00 eV at +1 and 0.01 eV at 0. With self-interaction taken out, the study in r²SCAN traps an electron 0.65 eV from the conduction-band bottom, at a charge of 0. Methods can differ by half an eV or more on such a carrier, even on one structure.", "The following capture's numbers are only for information, and aren't settled, since one of its two states isn't counted as stable. At a charge of +3 the defect can capture an electron from the conduction-band bottom, which frees 2.86 eV. The atoms then move, by 6.9 amu^½ Å in mass-weighted distance, and give 1.96 eV to phonons, so the emission peaks at 0.89 eV. Of that relaxation, 0.13 eV is the correction for the cell's size, mostly for the ions' polarisation beyond it. The motion and its forces are only those within the cell. By the forces that set off that motion, the phonons' mean energy is 28 meV, and so the Huang–Rhys factor is 71. That makes the band 0.55 eV wide at half its height in the cold, and 0.78 eV at 300 K. The two states' parabolas cross 0.10 eV up, which is the classical barrier to capture without light. Any error in HSE06's gap passes into these energies. This capture is at the level (+3/+2), 0.52 eV above the valence-band top and 2.86 eV below the conduction-band bottom. That isn't among the levels above, since the state at a charge of +2 misses being stable by 0.35 eV where it comes nearest. In that state, with one unpaired electron and 74% of the atoms' spin on two S, it has 4 S at 2.62 to 3.12 Å and 3 Zn at 2.71 to 3.11 Å, and one Zn atom has moved 1.5 Å away from it.", "That near the valence-band top, and at so high a charge, (+3/+1) may not lie in the gap at all, given the error of the correction for the cell's size. The study stops at a charge of +3, though the defect may have more electrons to lose. So a level may be missing where the Fermi level is low.", "HSE06 often makes so wide a gap too narrow, by a few tenths of an eV or, in the widest, by over 2 eV, so levels may lie further from one edge or both than is given, and one just inside the true gap may be missed."], "on DD-RSH-CAM": ["Our DFT code then relaxed the perfect cell and four of the defect's structures in DD-RSH-CAM, on the same lattice. The perfect cell's atoms hardly moved. The valence-band top is the perfect cell's highest level, moved by DD-RSH-CAM's step from its k-point to the true top, and the gap of 4.1 eV is DD-RSH-CAM's by our DFT code. DD-RSH-CAM's share of exact exchange falls from 100% at short range to 18% at long range, which is the inverse of the crystal's electronic permittivity, and is half way between at 0.4 Å.", "At each structure's end our DFT code searched for a lower electronic state, with the net spin free. The atoms were held in that search, so it can miss a state that is lower only once they have moved. For the states that count it found none more than 0.03 eV lower.", "Last, this hybrid relaxed the defect straight from each supplied structure. At +3 and +2 that gave the state that counts, whose gain on relaxing is from there.", "With r²SCAN, VASP also relaxed the states that are stable or nearly so in a larger supercell, of 128 atoms whose images lie 15.2 Å apart, and corrected them likewise. That changed their energies by −0.11 eV at +3, −0.08 eV at +2, −0.12 eV at +1 and −0.21 eV at 0. DD-RSH-CAM wasn't run in that cell, and its energies at those charges are given the same changes. Any other charge takes the change of the nearest one that was repeated without a trapped carrier. Where its own electron is spread and not trapped, that state takes the change of the one without it.", "As the Fermi level rises through the gap, the defect's charge goes from +3 to +1, then 0. (+3/+1) lies 0.51 eV above the valence-band top and 3.58 eV below the conduction-band bottom. It takes more than one electron at once (negative U), and there the charge +2 lies 0.35 eV higher. (+1/0) lies 3.63 eV above the valence-band top and 0.47 eV below the conduction-band bottom. No negative state was found to be stable in the gap (but no starting structure in the search itself put a second electron into the first one's distortion).", "Counting from the valence-band top, the study from r²SCAN's energies, in HSE06's gap of 3.4 eV, has (+3/+1) at 0.18 eV; (+1/0) at 2.72 eV. That puts (+3/+1) 3.19 eV and (+1/0) 0.65 eV below HSE06's conduction-band bottom. That study's energy at a charge of 0 isn't plain r²SCAN's, whose self-interaction tends to spread a carrier. The trapped electron's energy is taken from its orbital, as calculated in the same structure without that carrier. Not all of that study's levels are settled.", "At a charge of +1, it has 4 Zn at 2.62 Å and 6 S at 2.75 Å. At a charge of 0, with one unpaired electron and 33% of the atoms' spin on one Zn, it has 6 S at 2.65 to 3.16 Å and 4 Zn at 2.76 to 2.87 Å, and one Zn atom has moved 1.5 Å away from it. At a charge of +3, it has 6 S at 2.75 to 3.30 Å and 3 Zn at 2.77 to 3.13 Å, and one S atom has moved 1.5 Å away from it, and two S have formed a bond of 2.07 Å.", "The defect's own relaxation in DD-RSH-CAM gained 0.04 eV at +3, 0.04 eV at +2, 0.01 eV at +1 and 0.03 eV at 0. With self-interaction taken out, the study in r²SCAN traps an electron 0.65 eV from the conduction-band bottom, at a charge of 0. Methods can differ by half an eV or more on such a carrier, even on one structure.", "The following capture's numbers are only for information, and aren't settled, since one of its two states isn't counted as stable. At a charge of +3 the defect can capture an electron from the conduction-band bottom, which frees 3.23 eV. The atoms then move, by 6.5 amu^½ Å in mass-weighted distance, and give 2.03 eV to phonons, so the emission peaks at 1.21 eV. Of that relaxation, 0.12 eV is the correction for the cell's size, mostly for the ions' polarisation beyond it. The motion and its forces are only those within the cell. By the forces that set off that motion, the phonons' mean energy is 36 meV, and so the Huang–Rhys factor is 56. That makes the band 0.64 eV wide at half its height in the cold, and 0.82 eV at 300 K. The two states' parabolas cross 0.18 eV up, which is the classical barrier to capture without light. Any error in DD-RSH-CAM's gap passes into these energies. This capture is at the level (+3/+2), 0.86 eV above the valence-band top and 3.23 eV below the conduction-band bottom. That isn't among the levels above, since the state at a charge of +2 misses being stable by 0.35 eV where it comes nearest. In that state, with one unpaired electron and 77% of the atoms' spin on two S, it has 5 S at 2.62 to 3.19 Å and 3 Zn at 2.71 to 3.11 Å, and one Zn atom has moved 1.5 Å away from it.", "The study stops at a charge of +3, though the defect may have more electrons to lose. So a level may be missing where the Fermi level is low."]}, "run_times": ["HSE06 single point, with a search for lower states, in our DFT code (54 atoms): 116 s on 8 vCPUs (AMD EPYC).", "HSE06 relaxation, with a search for lower states, in our DFT code, 3 runs (54 to 55 atoms): 53 to 385 s each on 8 vCPUs (AMD EPYC).", "HSE06 band edges of the host in our DFT code (2 atoms): 4 s on 16 vCPUs (AMD EPYC).", "DD-RSH-CAM single point, with a search for lower states, in our DFT code (54 atoms): 165 s on 8 vCPUs (AMD EPYC).", "DD-RSH-CAM relaxation, with a search for lower states, in our DFT code, 3 runs (54 to 55 atoms): 70 to 473 s each on 8 vCPUs (AMD EPYC, Intel Xeon).", "DD-RSH-CAM band edges of the host in our DFT code (2 atoms): 7 s on 16 vCPUs (AMD EPYC).", "HSE06 relaxation, with a search for lower states, in our DFT code, 2 runs (55 atoms): 21 to 23 s each on one H100.", "HSE06 single point, with a search for lower states, in our DFT code (55 atoms): 18 s on one H100.", "DD-RSH-CAM relaxation, with a search for lower states, in our DFT code, 2 runs (55 atoms): 20 to 32 s each on one H100.", "DD-RSH-CAM single point, with a search for lower states, in our DFT code (55 atoms): 19 s on one H100.", "HSE06 single point of a reference in our DFT code (1 atoms): 9 s on 8 vCPUs (AMD EPYC).", "r²SCAN single point, with a search for lower states, in our DFT code, 4 runs (54 to 55 atoms): 38 to 119 s each on 8 vCPUs (AMD EPYC 9755, Intel Xeon).", "r²SCAN single point of a reference in our DFT code (1 atoms): 6 s on 8 vCPUs (AMD EPYC)."]}